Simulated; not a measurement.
{"formula": "Y3Ni7As4", "space_group": "C2/m", "property": "orbital make-up of the electronic states", "method": {"name": "r²SCAN, with Löwdin's projections of the states", "program": "our DFT code", "known_error": "In our tests on 61 crystals, our DFT code and VASP agreed within 0.05 eV on a centre and 1 point on a share nine times in ten, but another choice of orbitals often changes a share by 10 to 60% of itself, and typically moves a centre by 0.1 eV, or by 0.3 for an early metal's d and 0.7 for a metal's p."}, "notes": ["Our DFT code projects the states on free atoms' orbitals, made orthogonal by Löwdin's method, and our own script averages over energy, so counts and shares are approximate.", "A shell's centre is the mean energy of the middle 80% of its filled states, over all its element's atoms, and its marks are the means around their 10% and 90% points. Its count includes its share of the bonds, so a formally empty shell has one too.", "Energies are from the Fermi level, and states are counted down to −12 eV, or −17 for Y 4d, As 4s and As 4p. A shell may have gaps between its marks, so its centre is a mean and needn't be a level. Weight in a distant band can pull a mark far out, and the centre too.", "Densities of states are of both spins, and are converged to about 5%, except beside narrow peaks and in dips. Those at the Fermi level are averaged over about 0.1 eV, so beside a steep edge they take in its tail.", "The rest of the states lies in shells that aren't named, such as most elements' outer s, or in no orbital, as between the atoms. Most metals' empty p shells aren't projected on, so their neighbours' counts and shares take in part of that weight.", "The d shell of Y is wide enough to take in part of the neighbours' states, so its weight in the filled states and at the Fermi level can be too high."], "structure": {"cell": {"a": 14.783, "b": 3.938, "c": 8.928, "beta": 125.69}, "sites": [["Y", "2a", 0, 0, 0], ["Y", "4i", 0.322, 0, 0.3336], ["Ni", "2c", 0, 0, 0.5], ["Ni", "4i", 0.1389, 0, 0.4018], ["Ni", "4i", 0.3101, 0, 0.973], ["Ni", "4i", 0.4969, 0, 0.7151], ["As", "4i", 0.1127, 0, 0.8279], ["As", "4i", 0.3353, 0, 0.7176]], "relaxed_in": "r²SCAN", "starting_structure": "a calculated one from the Alexandria database"}, "values": {"filled_shells": {"Y 4d": {"electrons_per_atom": 2.3, "centre_eV": -3.06, "lower_mark_eV": null, "upper_mark_eV": -0.6}, "Ni 3d": {"electrons_per_atom": 8.9, "centre_eV": -1.82, "lower_mark_eV": -3.4, "upper_mark_eV": -0.7}, "As 4s": {"electrons_per_atom": 1.5, "centre_eV": -12.14, "lower_mark_eV": -12.8, "upper_mark_eV": -8.8}, "As 4p": {"electrons_per_atom": 3.9, "centre_eV": -4.36, "lower_mark_eV": -6.2, "upper_mark_eV": -1.3}}, "states_at_the_fermi_level_per_eV_per_atom": 0.61, "mean_states_per_eV_per_atom_in_ranges_from_the_fermi_level": {"−1.5 to 0 eV": 1.33, "−0.3 to 0 eV": 0.76, "0 to 0.3 eV": 0.48, "0 to 1.5 eV": 0.34}, "shares_at_the_fermi_level_percent": {"Ni 3d": 64, "As 4p": 16, "Y 4d": 12, "As 4s": 1, "the rest": 6}, "states_at_the_fermi_level_per_eV_per_atom_of_its_element": {"Y 4d": 0.36, "Ni 3d": 0.79, "As 4s": 0.022, "As 4p": 0.35}}, "ground_state": {"method": "r²SCAN", "program": "our DFT code", "energy_above_hull_meV_per_atom": 79, "magnetic_order": "none"}, "notes_on_the_results": {"notes": ["Part of Y 4d lies far down, among the s bands, which pull its lower mark down to −8.8 eV, so that isn't given as a value.", "Within 1.5 eV of the Fermi level the density of states, per eV and atom and averaged over about 0.1 eV, is highest (2.36) at the lower end of that range. Within 1.5 eV of the Fermi level it is lowest (0.18) at +1.30 eV."]}, "run_times": {"this_property": ["Our DFT code, r²SCAN single point with density of states (14 atoms, 10×10×10 k-mesh, 18×18×18 k-mesh for the density of states): 11 min on 16 vCPUs (Intel Xeon)."]}}